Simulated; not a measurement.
{"title": "HF splitting its H–F bond over In and PH, with H₂O as the proton's relay, on InP(100)-(2×2), ending in P dimers with one H each", "sort": "an etchant's dissociation", "process": "chemical etching, by neutral molecules or atoms in a vacuum, with no ions, light or solvent", "equation": "*In + *PH + HF(g) + H₂O(g) → *In–F + *PH–H + H₂O(g)", "notation": "A star marks an atom that is bound to the rest of the solid, a dot a dangling bond, and (g) one molecule or atom in the gas.", "surface": "InP(100)-(2×2), ending in P dimers with one H each.", "molecules": ["HF, hydrogen fluoride", "H₂O, water"], "series": [{"series": "A molecule parts over two of the surface's atoms (the proton's relay: H₂O; the surface: InP(100)-(2×2), ending in P dimers with one H each; the atoms to which its halves are drawn: In and PH)", "what_changes": "the etchant", "here": "HF"}, {"series": "A molecule parts over two of the surface's atoms (the etchant: HF; the surface: InP(100)-(2×2), ending in P dimers with one H each; the atoms to which its halves are drawn: In and PH)", "what_changes": "the proton's relay", "here": "H₂O"}], "method": {"slab": "The slab was cut from the bulk crystal, with 9 atomic layers and a back of P dimers with one H each, which fills its bands. The lowest 4 layers and their H are held. For this record DFT relaxed all but the 36 held atoms of the slab's 80 (In₃₂P₄₀H₈), in a periodic cell of 11.77 by 11.77 Å at 90° (1.39 nm²) that is 27.5 Å high.", "dft": "Plane-wave PAW DFT, with a cutoff of 570 eV (around which the plane waves fade out), a 2×2 mesh of k-points shifted from Γ by 0.5 and 0.5 of a step, Gaussian smearing of 0.01 eV and a dipole correction. Each gas is one molecule in a box, at the same cutoff. Structures were converged on r²SCAN+rVV10's own forces, to 0.03 eV/Å unless a doubt says otherwise, by our optimiser, in which a learned potential only chooses the next point. Each energy is then a single point with a search for lower electronic states, magnetic ones included. The values in HSE06-D3(BJ), rev-vdW-DF2, RPBE and ωB97M-V are such single points on r²SCAN+rVV10's structures, and not those methods' own minima or saddles. RPBE has no dispersion term, so can put a state that dispersion binds, as it does a large adsorbed molecule, far too high.", "search": "Paths were searched with the potential PET-MAD (PET-MAD-S 1.6, learned from r²SCAN without spin), with D3(BJ) added. From 2 choices of reacting atoms it relaxed 163 poses with the bonds half made, tried to climb from 13 of them to saddles, and drove the bonds from 16 other starts, and found 25 paths, repeats included. The choices were of these sorts: over two bonded atoms; over two atoms that aren't bonded. 6 of the lowest paths were then tried in DFT. The record gives one that runs downhill from the gas if there is one, and otherwise the lowest, preferring those without side reactions. Each saddle has a negative curvature in DFT, and was followed down on both sides. A lower path, or another reaction altogether, may exist. Any barrier between the gas and the path's start wasn't searched for in DFT. Beside those counts, a second search from 28 new starts, with another learned potential, offered DFT two further paths. The lowest product was also sought by a second search, from new starts.", "zero_point_terms": "They are harmonic, from the vibrations of 13 atoms at and around the reacting bonds, with all the others held.", "warnings": "The optimiser's points go through the program's interface for dynamics, which can warn of a trajectory's energy whenever the search jumps to an unrelated structure. A real change of electronic state at a given structure shows against its single point, and is then listed as a doubt."}, "known_errors": ["This sort of step hasn't been checked against measurements. Where 17 saddles from the same search were set against experiments, mostly for small molecules on silicon and metals, r²SCAN+rVV10's energy from the gas was off by 0.38 eV on average (70% of their mean size), and too low in 16.", "In a random 44 steps with a whole barrier, a harder search from another seed moved that by a mean 0.04 eV (3%), and lowered no highest saddle by over 0.05 eV, but in two it found only a barrier 0.3 or 0.5 eV (5 or 48%) higher. Of eight with a partial or stray path, it lowered one by 1.05 eV (75% of those barriers' mean). Of 11 with no barrier, it gave a saddle in one. ", "Energies are electronic ones, extrapolated to no smearing, with no zero-point, thermal or entropy terms and no spin–orbit coupling. They hold for this slab and coverage, and the slab's size wasn't varied for this case."], "reacting_bonds": {"mechanism_searched": "The molecule's F goes to In. Its H goes to PH. The proton goes by way of H₂O, which takes it and gives up one of its own.", "site_and_mechanism": "over two bonded atoms", "bonds_to_form": ["In57–F81", "O83–H82", "P69–H84"], "bonds_to_break": ["F81–H82", "O83–H84"]}, "outcome": "One saddle was found on the path.", "values": [{"quantity": "barrier", "definition": "The energy of the saddle less that of the path's start.", "eV": {"r²SCAN+rVV10": 0.79, "HSE06-D3(BJ)": 0.99, "rev-vdW-DF2": 0.76, "RPBE": 0.87, "ωB97M-V": 1.05}, "agreement": "The slab's 4 methods with dispersion span 0.29 eV, or 37% of r²SCAN+rVV10's value.", "zero_point_term_to_add_eV": {"r²SCAN+rVV10": -0.11}}, {"quantity": "saddle's energy from the gas", "definition": "The energy of the saddle less that of the reactants apart. It's negative where the saddle lies below the gas's level.", "eV": {"r²SCAN+rVV10": -0.3, "HSE06-D3(BJ)": -0.01, "rev-vdW-DF2": -0.21, "RPBE": 0.36, "ωB97M-V": 0.07}, "agreement": "The slab's 4 methods with dispersion disagree on the sign, and span 0.37 eV, or 123% of r²SCAN+rVV10's value. RPBE, without dispersion, has the opposite sign to r²SCAN+rVV10.", "zero_point_term_to_add_eV": {"r²SCAN+rVV10": 0.05}}, {"quantity": "reverse barrier", "definition": "The energy of the saddle less that of the path's end.", "eV": {"r²SCAN+rVV10": 0.88, "HSE06-D3(BJ)": 0.79, "rev-vdW-DF2": 0.77, "RPBE": 0.7, "ωB97M-V": 1.13}, "agreement": "The slab's 4 methods with dispersion span 0.36 eV, or 41% of r²SCAN+rVV10's value.", "zero_point_term_to_add_eV": {"r²SCAN+rVV10": -0.05}}, {"quantity": "adsorption energy", "definition": "The energy of the path's start less that of the reactants apart. It's negative where the gas binds, before it reacts. Only places near the reacting sites were searched.", "eV": {"HSE06-D3(BJ)": -1.0, "rev-vdW-DF2": -0.97, "RPBE": -0.51, "ωB97M-V": -0.98}, "zero_point_term_to_add_eV": {"r²SCAN+rVV10": 0.15}}, {"quantity": "reaction energy", "definition": "The energy of the products apart less that of the reactants apart. It's negative where the step releases energy. The surface after was relaxed from this path's end, and may not be in its lowest form.", "eV": {"r²SCAN+rVV10": -0.66, "HSE06-D3(BJ)": -0.35, "rev-vdW-DF2": -0.52, "RPBE": -0.26, "ωB97M-V": -0.58}, "agreement": "The slab's 4 methods with dispersion agree on the sign, and span 0.31 eV, or 47% of r²SCAN+rVV10's value. RPBE, without dispersion, has the same sign as r²SCAN+rVV10.", "zero_point_term_to_add_eV": {"r²SCAN+rVV10": 0.01}}, {"quantity": "reaction energy before anything leaves", "definition": "The energy of the path's end less that of the reactants apart.", "eV": {"r²SCAN+rVV10": -1.18, "HSE06-D3(BJ)": -0.81, "rev-vdW-DF2": -0.97, "RPBE": -0.34, "ωB97M-V": -1.06}, "agreement": "The slab's 4 methods with dispersion agree on the sign, and span 0.37 eV, or 31% of r²SCAN+rVV10's value. RPBE, without dispersion, has the same sign as r²SCAN+rVV10.", "zero_point_term_to_add_eV": {"r²SCAN+rVV10": 0.09}}, {"quantity": "desorption energy of what leaves", "definition": "The energy of the products apart less that of the path's end. It includes the surface's relaxation afterwards, and no barrier to it was searched for.", "eV": {"r²SCAN+rVV10": 0.52, "HSE06-D3(BJ)": 0.45, "rev-vdW-DF2": 0.45, "RPBE": 0.08, "ωB97M-V": 0.48}, "agreement": "The slab's 4 methods with dispersion agree on the sign, and span 0.07 eV, or 13% of r²SCAN+rVV10's value. RPBE, without dispersion, has the same sign as r²SCAN+rVV10.", "zero_point_term_to_add_eV": {"r²SCAN+rVV10": -0.08}}], "rate_constants": {"about": "log₁₀ of rates in s⁻¹ over one saddle at one site, by harmonic transition-state theory. Each takes its method's energies, and r²SCAN+rVV10's quantum vibrations of the atoms that the zero-point terms cover, with those under 50 cm⁻¹ raised to that. The spread is that of the methods with dispersion. It isn't the whole error, since tunnelling, other paths, anharmonic motion and the other atoms' entropy are left out. None is given where a barrier is too low for the theory, or from a molecule that the method binds by under 3kT. They haven't been checked against measurements, and aren't rates of growth or etching.", "tables": [{"of": "From the path's start over the saddle. The molecule can desorb instead, so this doesn't rank gases by how readily they react.", "rates": [{"celsius": 25, "log10_per_second": {"r²SCAN+rVV10": 0.2, "HSE06-D3(BJ)": -3.2, "rev-vdW-DF2": 0.7, "ωB97M-V": -4.2}, "spread_in_decades": 4.9}, {"celsius": 250, "log10_per_second": {"r²SCAN+rVV10": 5.0, "HSE06-D3(BJ)": 3.1, "rev-vdW-DF2": 5.3, "RPBE": 4.3, "ωB97M-V": 2.5}, "spread_in_decades": 2.8}, {"celsius": 600, "log10_per_second": {"r²SCAN+rVV10": 7.6, "HSE06-D3(BJ)": 6.5, "rev-vdW-DF2": 7.8, "RPBE": 7.2, "ωB97M-V": 6.1}, "spread_in_decades": 1.7}]}, {"of": "Backwards from the path's end over the saddle. The molecule can desorb instead, so this doesn't rank gases by how readily they react.", "rates": [{"celsius": 25, "log10_per_second": {"r²SCAN+rVV10": -2.1, "HSE06-D3(BJ)": -0.7, "rev-vdW-DF2": -0.2, "RPBE": null, "ωB97M-V": -6.4}, "spread_in_decades": 6.2}, {"celsius": 250, "log10_per_second": {"r²SCAN+rVV10": 3.7, "HSE06-D3(BJ)": 4.5, "rev-vdW-DF2": 4.8, "RPBE": null, "ωB97M-V": 1.2}, "spread_in_decades": 3.6}, {"celsius": 600, "log10_per_second": {"r²SCAN+rVV10": 6.7, "HSE06-D3(BJ)": 7.2, "rev-vdW-DF2": 7.4, "RPBE": null, "ωB97M-V": 5.3}, "spread_in_decades": 2.1}]}]}, "notes": ["A separate search over sites and conformers found no product of this equation alone that lies more than 0.05 eV below this path's."], "states": {"about": "All of these are r²SCAN+rVV10's, unless a key names another method. An atom's number is its place in the cell, and a bonded neighbour is any atom within about 1.3 times the sum of the covalent radii, which at a saddle can be a mere contact. Energies count from the surface before the step, with any arriving gas far away. An imaginary wavenumber is from DFT's curvature along a direction that the optimiser's model gave, so its size is a lower limit. Stiff vibrations are the harmonic ones above 1300 cm⁻¹, of the atoms around the reacting bonds alone. Bader's charges are left out where their basins were doubtful, and on a slab with covalent bonds between like atoms, where their signs can mislead. Löwdin's are on another scale, and are too positive by the electrons that their orbitals miss, as their mean shows. A slab's gap and edges are those of the whole thin slab at its k-points, surface states and underside included, so they aren't the material's own. Those points omit Γ, so they can overstate even the slab's gap, and serve only to compare states. Where a molecule has no bound empty level, its LUMO is a state of its box. The dipole is the whole cell's, and is positive where its positive end is on top.", "in_order": [{"state": "the surface before the step", "is": "a minimum", "stiff_vibrations_per_cm": [2394], "bonded_neighbours_Å": {"In57": "P54 2.54, P70 2.57, P49 2.61, P69 2.64", "P69": "H79 1.42, P66 2.24, In64 2.64, In57 2.64"}, "loewdin_charges_e": {"In57": 0.3, "P69": 0.06, "mean of all atoms": 0.03}, "gap_eV": {"r²SCAN+rVV10": 1.31, "HSE06-D3(BJ)": 1.73}, "band_edges_from_the_vacuum_eV": {"r²SCAN+rVV10": {"highest_filled": -5.02, "lowest_empty": -3.7}, "HSE06-D3(BJ)": {"highest_filled": -5.25, "lowest_empty": -3.52}}, "dipole_e_Å": 0.02}, {"state": "the first arriving gas", "is": "a molecule of HF", "lengths_Å": {"F81–H82": 0.92}, "stiff_vibrations_per_cm": [4095], "bonded_neighbours_Å": {"F81": "H82 0.92", "H82": "F81 0.92"}, "loewdin_charges_e": {"F81": -0.46, "H82": 0.53, "mean of all atoms": 0.04}, "homo_lumo_gap_eV": {"r²SCAN+rVV10": 9.73, "HSE06-D3(BJ)": 10.74}}, {"state": "the second arriving gas", "is": "a molecule of H₂O", "lengths_Å": {"O83–H84": 0.96}, "stiff_vibrations_per_cm": [1643, 3811, 3912], "bonded_neighbours_Å": {"O83": "H84 0.96, H85 0.96", "H84": "O83 0.96"}, "loewdin_charges_e": {"O83": -0.73, "H84": 0.43, "mean of all atoms": 0.04}, "homo_lumo_gap_eV": {"r²SCAN+rVV10": 7.22, "HSE06-D3(BJ)": 7.97}}, {"state": "the path's start", "is": "a minimum", "lengths_Å": {"In57–F81": 2.86, "O83–H82": 1.49, "P69–H84": 4.09, "F81–H82": 0.98, "O83–H84": 0.96}, "stiff_vibrations_per_cm": [1627, 2388, 2855, 3339, 3837], "bonded_neighbours_Å": {"In57": "P54 2.56, P70 2.58, P49 2.59, P69 2.63", "P69": "H79 1.42, P66 2.23, In57 2.63, In64 2.64", "F81": "H82 0.98", "H82": "F81 0.98", "O83": "H84 0.96, H85 0.99", "H84": "O83 0.96"}, "loewdin_charges_e": {"In57": 0.34, "P69": 0.07, "F81": -0.48, "H82": 0.45, "O83": -0.66, "H84": 0.44, "mean of all atoms": 0.03}, "gap_eV": {"r²SCAN+rVV10": 1.33, "HSE06-D3(BJ)": 1.74}, "dipole_e_Å": 0.29}, {"state": "the saddle", "is": "a saddle", "energy_eV": -0.3, "lengths_Å": {"In57–F81": 2.13, "O83–H82": 1.04, "P69–H84": 1.77, "F81–H82": 1.39, "O83–H84": 1.18}, "angles_deg": {"H82–F81–In57": 110, "F81–H82–O83": 161, "H84–O83–H82": 92, "O83–H84–P69": 164}, "imaginary_wavenumber_per_cm": 576, "stiff_vibrations_per_cm": [1337, 1515, 1670, 2371, 2492, 3518], "bonded_neighbours_Å": {"In57": "F81 2.13, P49 2.54, P54 2.56, P70 2.57", "P69": "H79 1.42, H84 1.77, P66 2.21, In64 2.72", "F81": "In57 2.13", "H82": "O83 1.04", "O83": "H85 0.98, H82 1.04, H84 1.18", "H84": "O83 1.18, P69 1.77"}, "loewdin_charges_e": {"In57": 0.56, "P69": 0.0, "F81": -0.54, "H82": 0.41, "O83": -0.57, "H84": 0.25, "mean of all atoms": 0.03}, "gap_eV": {"r²SCAN+rVV10": 1.34, "HSE06-D3(BJ)": 1.76}, "dipole_e_Å": 0.02, "other_bonds_since_the_reactants": "In57–P69 parted"}, {"state": "the path's end", "is": "a minimum", "energy_eV": -1.18, "lengths_Å": {"In57–F81": 2.21, "O83–H82": 0.98, "P69–H84": 1.42, "F81–H82": 1.81, "O83–H84": 3.99}, "stiff_vibrations_per_cm": [1641, 2368, 2385, 3541, 3819], "bonded_neighbours_Å": {"In57": "F81 2.21, P54 2.53, P49 2.54, P70 2.57", "P69": "H79 1.42, H84 1.42, P66 2.21, In64 2.98", "F81": "In57 2.21, In64 2.32", "H82": "O83 0.98", "O83": "H85 0.96, H82 0.98", "H84": "P69 1.42"}, "loewdin_charges_e": {"In57": 0.53, "P69": 0.23, "F81": -0.53, "H82": 0.4, "O83": -0.68, "H84": 0.04, "mean of all atoms": 0.03}, "gap_eV": {"r²SCAN+rVV10": 1.34, "HSE06-D3(BJ)": 1.76}, "dipole_e_Å": 0.21, "other_bonds_since_the_reactants": "In64–F81 formed, and In57–P69 parted"}, {"state": "the surface after the step", "is": "a minimum", "lengths_Å": {"In57–F81": 2.16, "P69–H84": 1.42}, "stiff_vibrations_per_cm": [2372, 2388], "bonded_neighbours_Å": {"In57": "F81 2.16, P54 2.52, P49 2.55, P70 2.58", "P69": "H79 1.42, H84 1.42, P66 2.21, In64 3.00", "F81": "In57 2.16, In64 2.23", "H84": "P69 1.42"}, "loewdin_charges_e": {"In57": 0.56, "P69": 0.23, "F81": -0.53, "H84": 0.04, "mean of all atoms": 0.03}, "gap_eV": {"r²SCAN+rVV10": 1.34, "HSE06-D3(BJ)": 1.76}, "band_edges_from_the_vacuum_eV": {"r²SCAN+rVV10": {"highest_filled": -4.94, "lowest_empty": -3.6}, "HSE06-D3(BJ)": {"highest_filled": -5.17, "lowest_empty": -3.42}}, "dipole_e_Å": 0.08, "other_bonds_since_the_reactants": "In64–F81 formed, and In57–P69 parted"}, {"state": "the leaving gas", "is": "a molecule of H₂O", "lengths_Å": {"O83–H82": 0.96}, "stiff_vibrations_per_cm": [1642, 3812, 3913], "bonded_neighbours_Å": {"H82": "O83 0.96", "O83": "H82 0.96, H85 0.96"}, "loewdin_charges_e": {"H82": 0.43, "O83": -0.73, "mean of all atoms": 0.04}, "homo_lumo_gap_eV": {"r²SCAN+rVV10": 7.22, "HSE06-D3(BJ)": 7.97}}]}, "structures": {"about": "Positions in Å of the reacting groups and the atoms that hold them, with the vacuum along +z. The minima and saddles are r²SCAN+rVV10's. The slab is periodic in its plane, so two bonded atoms may be printed a cell apart.", "the path's start": "P49 7.37 4.41 16.10; P54 4.44 7.33 15.63; In57 5.84 6.07 17.37; In64 2.69 3.01 17.38; P66 2.11 6.74 18.89; P69 3.66 5.17 18.54; P70 6.72 8.00 18.83; H79 4.00 4.84 19.87; F81 6.93 4.34 19.37; H82 6.88 4.89 20.18; O83 6.82 5.90 21.28; H84 6.01 5.85 21.81; H85 6.75 6.74 20.77", "the saddle": "P49 7.51 4.38 15.94; P54 4.41 7.20 15.77; In57 6.16 6.08 17.26; In64 2.67 3.20 17.52; P66 1.62 7.04 18.98; P69 2.92 5.27 19.26; P70 6.74 8.01 18.85; H79 2.10 4.62 20.23; F81 6.00 4.51 18.70; H82 5.82 5.06 19.97; O83 5.41 5.60 20.77; H84 4.34 5.62 20.26; H85 5.79 6.49 20.64", "the path's end": "P49 7.48 4.36 15.98; P54 4.34 7.30 15.68; In57 5.98 6.05 17.14; In64 2.81 3.19 17.50; P66 1.42 7.28 19.00; P69 2.57 5.45 19.43; P70 6.66 7.86 18.84; H79 1.96 5.08 20.65; F81 4.79 4.34 17.87; H82 6.20 3.81 18.88; O83 7.10 3.84 19.24; H84 3.78 5.93 20.00; H85 7.08 3.34 20.06"}, "run_times": ["search for the step's paths with the learned potential PET-MAD and D3(BJ) (85 atoms): 1,976 s on 16 vCPUs (AMD EPYC).", "starts for a second search with the learned potential PET-MAD and D3(BJ) (85 atoms): 324 s on 8 vCPUs (AMD EPYC).", "searches for saddles and their ends with a learned potential, and not DFT (85 atoms): 117 s on one shared H100.", "single points on a second search's paths with the learned potential PET-MAD and D3(BJ) (85 atoms): 53 s on 4 vCPUs (Intel Xeon).", "r²SCAN+rVV10 relaxation, with the learned potential PET-MAD choosing the steps, 6 runs (80 to 85 atoms): 49 to 173 s each on 16 vCPUs (AMD EPYC, Intel Xeon, Intel Xeon 6975P-C).", "r²SCAN+rVV10 single point, with a search for lower electronic states, 9 runs (80 to 85 atoms): 135 to 387 s each on 16 vCPUs (AMD EPYC, Intel Xeon).", "r²SCAN+rVV10 relaxation of a molecule in the DFT code, with the learned potential PET-MAD choosing the steps, 3 runs (2 to 3 atoms): 11 to 15 s each on 8 vCPUs (AMD EPYC).", "r²SCAN+rVV10 single point of a molecule in the DFT code, with a search for lower electronic states, 3 runs (2 to 3 atoms): 12 to 17 s each on 8 vCPUs (AMD EPYC).", "r²SCAN+rVV10 search for saddles and their ends in the DFT code, with the learned potential PET-MAD choosing the steps (85 atoms): 2,221 s on 16 vCPUs (Intel Xeon 6975P-C).", "search for the lowest product with the learned potential PET-MAD and D3(BJ), 2 runs (82 to 85 atoms): 179 to 282 s each on 16 vCPUs (AMD EPYC, Intel Xeon).", "first guesses at the step's saddles with the learned potential PET-MAD and D3(BJ) (82 atoms): 205 s on 16 vCPUs (AMD EPYC).", "relaxations with a learned potential, and not DFT (82 atoms): 42 s on one shared H100.", "checks of the proposed structures with the learned potential PET-MAD and D3(BJ) (82 atoms): 12 s on 8 vCPUs (Intel Xeon).", "rev-vdW-DF2 single point of a molecule in the DFT code, with a search for lower electronic states, 3 runs (2 to 3 atoms): 9 to 20 s each on 8 vCPUs (AMD EPYC).", "RPBE single point of a molecule in the DFT code, with a search for lower electronic states, 3 runs (2 to 3 atoms): 6 to 13 s each on 8 vCPUs (AMD EPYC).", "HSE06-D3(BJ) single point of a molecule in the DFT code, with a search for lower electronic states, 3 runs (2 to 3 atoms): 12 to 24 s each on 8 vCPUs (AMD EPYC).", "ωB97M-V single point of a molecule in the DFT code, with a search for lower electronic states, 3 runs (2 to 3 atoms): 30 to 58 s each on 8 vCPUs (AMD EPYC).", "rev-vdW-DF2 single point, with a search for lower electronic states (80 atoms): 245 s on 16 vCPUs (Intel Xeon).", "RPBE single point, with a search for lower electronic states (80 atoms): 96 s on 16 vCPUs (Intel Xeon).", "HSE06-D3(BJ) single point, with a search for lower electronic states (80 atoms): 1,014 s on 16 vCPUs (AMD EPYC).", "ωB97M-V single point, with a search for lower electronic states (80 atoms): 4,513 s on 16 vCPUs (Intel Xeon).", "rev-vdW-DF2 single points on 4 structures in the DFT code, with a search for lower electronic states (85 atoms): 754 s on 16 vCPUs (Intel Xeon).", "RPBE single points on 4 structures in the DFT code, with a search for lower electronic states (85 atoms): 773 s on 16 vCPUs (Intel Xeon).", "HSE06-D3(BJ) single points on 4 structures in the DFT code, with a search for lower electronic states (85 atoms): 8,610 s on 16 vCPUs (Intel Xeon).", "ωB97M-V single points on 4 structures in the DFT code, with a search for lower electronic states (85 atoms): 310 s on one H100.", "r²SCAN+rVV10 force constants by finite differences in the DFT code, 5 runs (80 to 85 atoms): 570 to 4,504 s each on 16 vCPUs (AMD EPYC, Intel Xeon, Intel Xeon 6975P-C).", "r²SCAN+rVV10 force constants by finite differences in the DFT code, 3 runs (2 to 3 atoms): 25 to 55 s each on 8 vCPUs (AMD EPYC)."]}